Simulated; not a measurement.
{"formula": "LiMnH3", "space_group": "Pmmn", "property": "relaxed structure and formation energy", "method": {"name": "r²SCAN", "program": "dft", "known_error": "On magnetic metals in our tests, it missed measured formation enthalpies by 0.08 eV per atom and volumes by 2% on average. Its competing phases and elements may have used any of our builds. Put on one zero, their energies agreed within 0.13 meV per atom in nine of ten, but about one magnetic run in fifty ended in another state."}, "notes": ["A learned potential took the relaxation's first steps, and DFT finished it. No distortion of lower symmetry was looked for, except any that an order of spins or orbitals brings, so the crystal may be unstable against one.", "The hull is built from a list of measured and predicted phases of these elements, in the same method. Most of those were relaxed by a learned potential and then loosely by DFT, which in a few left the potential's cell as it was.", "In our tests the cohesive energies of 22 transition metals missed by 0.4 eV per atom on average, and a compound carries its elements' errors in proportion.", "The states at the Fermi level are averaged over about 0.1 eV.", "The formation energy leaves out zero-point energy, which matters with so much hydrogen.", "A label such as H1 counts that element's sites, in the structure's order.", "The formation energy is relative to bcc Li, antiferromagnetic δ-Mn (lower in r²SCAN than its usual form) and H₂ molecules.", "Our list of phases has no other structure of this formula, so none was compared.", "r²SCAN can give a metal moments that are too large, or that the real one lacks, and can choose the wrong order."], "caution": "Some of these results are doubtful; see the notes after them.", "values": {"formation_energy_eV_per_atom": -0.224, "energy_above_hull_meV_per_atom": 0, "cohesive_energy_eV_per_atom": 2.59, "band_gap_eV": 0.0, "states_at_fermi_level_per_eV_per_atom": 0.15, "unenhanced_sommerfeld_coefficient_mJ_per_K2_per_mol_of_atoms": 0.36, "density_g_per_cm3": 3.04, "volume_Å3_per_atom": 7.1, "magnetic_order": "ferromagnetic", "kind_of_order_is_decided_in_this_method": false, "net_moment_μB_per_formula_unit": 3.0, "dimensions_of_bonding": 3, "is_polar": false, "nearest_neighbours_Å": {"Mn–H": 1.73, "Li–H": 1.83}, "neighbours": {"Li": "8 H (2 at 1.83, 2 at 2.24 and 4 at 2.29 Å)", "Mn": "7 H (1 at 1.73, 2 at 1.76 and 4 at 1.81 Å), 2 Li at 2.79 Å and 6 Mn (4 at 2.84 and 2 at 2.87 Å)", "H1": "1 Mn at 1.73 Å and 4 Li (2 at 1.83 and 2 at 2.24 Å)", "H2": "3 Mn (1 at 1.76 and 2 at 1.81 Å) and 2 Li at 2.29 Å"}, "shortest_distances_of_other_pairs_Å": {"Li–Li": 2.87}, "lowest_mixture_of_other_formulas": [{"formula": "MnH2", "space_group": "Fm-3m", "share_of_atoms": 0.6, "formation_energy_eV_per_atom": -0.042, "structure_is_by_analogy": true}, {"formula": "LiH", "space_group": "Fm-3m", "share_of_atoms": 0.4, "formation_energy_eV_per_atom": -0.468, "structure_is_from": "the Materials Project"}], "energy_above_that_mixture_meV_per_atom": -11}, "structure": {"origin_choice": 2, "cell": {"a": 2.867, "b": 4.479, "c": 5.527}, "sites": [["Li", "2a", 0.25, 0.25, 0.1096], ["Mn", "2b", 0.25, 0.75, 0.4094], ["H", "2b", 0.25, 0.75, 0.0966], ["H", "4e", 0.25, 0.0133, 0.6468]], "relaxed_in": "r²SCAN", "before_relaxation": {"source": "a calculated one from the Alexandria database", "space_group": "Pmmn", "origin_choice": 2, "cell": {"a": 2.807, "b": 4.457, "c": 5.486}, "sites": [["Li", "2a", 0.25, 0.25, 0.1135], ["Mn", "2b", 0.25, 0.75, 0.4083], ["H", "2b", 0.25, 0.75, 0.0968], ["H", "4e", 0.25, 0.01, 0.6515]]}}, "notes_on_the_results": {"notes": ["Through its 8 H, Li shares faces with 2 Li and 2 Mn, edges with 4 Li and 2 Mn, and corners with 2 Li and 6 Mn. Through its 7 H, Mn shares faces with 2 Li, edges with 2 Li and 6 Mn, and corners with 6 Li.", "The relaxed crystal is itself among the listed phases, one from Alexandria.", "The magnetic order is undecided, since the lowest states are too close to rank with confidence.", "It has no gap, as the valence and conduction bands overlap, by at least 0.63 eV."]}, "run_times": {"relaxation_and_ground_state": ["The learned potential PET-OMat, first guess at the structure, which DFT may not use (10 atoms): 7 s on 4 vCPUs (Intel Xeon).", "r²SCAN single point, 24 runs: from 5 s (10 atoms, 120 k-points, spin-polarised) to 23 s (20 atoms, 624 k-points, spin-polarised) on 4 vCPUs, summing to 5.2 min.", "r²SCAN single point, 2 runs (20 atoms, spin-polarised): 3 s (240 k-points, light settings) and 3 s (576 k-points) on one H100 GPU.", "r²SCAN single point, 3 runs (spin-polarised): from 8 s (20 atoms, 192 k-points, light settings) to 22 s (40 atoms, 288 k-points) on 16 vCPUs, summing to 51 s.", "r²SCAN relaxation, 2 runs (10 atoms, spin-polarised): 21 s (1,248 k-points, 5 steps) and 25 s (540 k-points, 8 steps) on 4 vCPUs.", "r²SCAN relaxation (20 atoms, 324 k-points, spin-polarised, 8 steps): 4 s on one H100 GPU.", "r²SCAN relaxation, 4 runs (spin-polarised): from 10 s (20 atoms, 624 k-points, 5 steps) to 54 s (40 atoms, 168 k-points, 9 steps) on 16 vCPUs, summing to 1.9 min.", "r²SCAN single point with band energies, 3 runs (10 atoms, 1,248 k-points, spin-polarised): from 12 s (bands at 57 k-points) to 24 s (bands at 490 k-points) on 4 vCPUs (AMD EPYC), summing to 51 s.", "r²SCAN single point with band energies (10 atoms, 1,248 k-points, bands at 790 k-points, spin-polarised): 3 s on one H100 GPU.", "r²SCAN single point with band energies (10 atoms, 1,248 k-points, bands at 790 k-points, spin-polarised): 23 s on 16 vCPUs (Intel Xeon).", "Together these used 77 vCPU-minutes and 13 s of an H100."]}}